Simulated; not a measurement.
{"material": "amorphous Al₆₁Si₂₃Y₁₆ oxide", "family": "amorphous high-κ oxides", "design": {"base": "Al", "second": "Si", "second_percent": 23, "third": "Y", "third_percent": 16, "fourth": null, "fourth_percent": 0, "nitrogen": 0}, "nominal_atomic_percent": {"Al": 23.33, "O": 61.76, "Si": 8.8, "Y": 6.12}, "method": "One cell of this glass, which learned potentials quenched from the melt and DFT then relaxed. One cell's values scatter about the glass's. Springs kept the hot anions from pairing. So fast a quench leaves more disorder than a real glass has, and the composition may really crystallise or unmix. VASP then calculated the cells in r²SCAN+rVV10 at one k-point, without spin. A cell counts as relaxed if no force is over 0.15 eV/Å. A learned potential proposes how the ions follow a strain or a field, and directions in which it slides are pinned. That can leave one cell's modulus a fifth too high. The moduli are Voigt's averages, an upper bound. Neighbours are counted within 1.32 times the cation's usual distance to its three nearest anions, and their means are over the cations. The mean bond length averages each kind of bond's median. The formation energy is from the elements' crystals and molecules, whose runs had their own cutoff and k-meshes, with no correction. The electrons' responses are plain r²SCAN's. The spectrum is of independent electrons on a finer mesh, with the empty bands raised by HSE06's shift. Tauc's line is fitted where α is 30,000 to 200,000 per cm, and no gap is given where it ends well below the cells' lowest transitions. The index is at 633 nm, from ε∞ in a finite field, with that spectrum's dispersion.", "check_against_measurements": {"summary": "Against measurements on dense films and bulk glasses of oxides and oxynitrides, this method's mean error, and its root-mean-square error in a change, were: density 1% low and 5% (45 cases); Young's modulus 18% low and 21% (29 cases); index 1% high and 3% (34 cases); dielectric constant κ 3% low and 37% (76 cases); Tauc gap 13% low and 23% (31 cases, and 1 with no value). Over amorphous materials of all sorts, they were 1% high and 2% for 50 bond lengths, and 1% high and 13% for 53 coordination numbers. No formation energy or thermal conductivity was compared.", "properties": {"density": {"bar": "met", "least_change_taken_as_resolved": "12%"}, "Young's modulus": {"bar": "missed, with an error in a change of 21% (23% among films), against a bar of 11% and 64% for predicting no change", "least_change_taken_as_resolved": "26%"}, "refractive index": {"bar": "missed, with an error in a change of 4.1% among films, against a bar of 3.5% and 19% for predicting no change", "least_change_taken_as_resolved": "7%"}, "dielectric constant κ": {"bar": "missed, with an error in a change of 37% (45% among films), against a bar of 15% and 90% for predicting no change", "least_change_taken_as_resolved": "57%"}, "Tauc gap": {"bar": "missed, with an error in a change of 23%, against a bar of 9% and 39% for predicting no change", "least_change_taken_as_resolved": "26%"}, "mean bond length": {"bar": "missed, with an error in a change of 2.7% among films, against a bar of 2% and 22% for predicting no change", "least_change_taken_as_resolved": "4%"}, "mean coordination number": {"bar": "missed, with an error in a change of 13% (15% among films), against a bar of 10% and 69% for predicting no change", "least_change_taken_as_resolved": "17%"}}}, "atoms_in_the_cell": {"Al": 24, "O": 63, "Si": 9, "Y": 6}, "density_g_per_cm3": 3.329, "youngs_modulus_gpa": 113.114, "mean_coordination": 4.615, "mean_bond_length_angstrom": 1.875, "formation_energy_ev_per_atom": -3.261, "static_dielectric_constant": 8.106, "refractive_index": 1.683, "tauc_gap_ev": 6.237, "bulk_modulus_gpa": 95.903, "shear_modulus_gpa": 43.391, "electronic_dielectric_constant": 2.79, "hse06_gap_between_levels_at_gamma_ev": 5.788, "failures": [], "structure_from_the_learned_potential": {"cubic_cell_side_angstrom": 10.705, "positions_angstrom": {"Al": [[4.711, 2.146, 1.806], [1.208, 3.991, 1.723], [9.624, 9.864, 1.708], [3.145, 8.155, 6.324], [7.46, 9.835, 6.557], [5.145, 4.278, 3.662], [4.624, 10.657, 6.626], [9.866, 6.155, 2.785], [8.738, 2.005, 5.242], [9.699, 2.393, 0.71], [5.915, 3.419, 9.84], [7.423, 7.717, 1.296], [2.456, 6.658, 8.662], [8.336, 8.8, 9.008], [1.147, 8.663, 10.552], [7.982, 6.405, 7.476], [0.099, 1.375, 3.439], [7.512, 2.503, 2.887], [0.274, 8.461, 7.649], [2.606, 2.789, 4.246], [7.428, 4.711, 1.334], [10.396, 0.526, 6.601], [0.3, 8.943, 4.513], [7.361, 1.325, 8.267]], "O": [[9.762, 7.825, 8.695], [6.173, 10.694, 7.422], [10.657, 10.181, 3.187], [10.648, 7.416, 3.719], [3.051, 10.049, 7.214], [10.386, 8.589, 0.749], [8.068, 10.475, 9.167], [2.199, 3.894, 0.281], [9.417, 4.873, 3.808], [2.437, 3.408, 5.911], [6.441, 1.779, 9.795], [0.324, 5.549, 1.617], [9.045, 5.222, 8.508], [8.43, 6.265, 1.624], [9.285, 0.661, 0.826], [6.471, 2.633, 7.3], [0.317, 2.457, 1.893], [5.024, 9.637, 10.428], [7.563, 7.842, 10.244], [5.735, 7.16, 1.296], [8.342, 3.236, 1.396], [10.546, 1.533, 5.234], [8.987, 1.729, 3.466], [3.49, 6.541, 5.551], [2.044, 8.783, 4.769], [6.655, 4.188, 2.841], [4.185, 2.83, 3.334], [8.776, 2.369, 8.649], [0.31, 3.535, 7.774], [1.094, 9.504, 8.952], [7.964, 9.244, 1.874], [8.573, 0.625, 6.598], [3.787, 0.792, 1.251], [4.386, 3.802, 8.969], [2.454, 9.507, 0.634], [4.572, 1.465, 5.771], [2.316, 5.108, 7.829], [1.313, 7.034, 9.939], [4.692, 9.109, 5.689], [6.751, 4.863, 10.451], [7.652, 8.305, 7.452], [6.338, 1.563, 1.97], [0.945, 0.94, 7.695], [3.025, 0.569, 9.466], [10.152, 3.765, 10.259], [8.777, 6.248, 5.966], [5.324, 4.028, 5.391], [6.33, 6.023, 7.91], [1.903, 4.168, 3.334], [7.147, 9.575, 4.892], [6.968, 2.158, 4.714], [3.322, 7.808, 2.576], [0.481, 5.155, 5.749], [4.98, 10.045, 3.283], [5.809, 7.596, 3.767], [8.948, 3.582, 5.995], [4.717, 3.483, 0.625], [4.281, 5.595, 2.987], [10.48, 9.443, 6.218], [3.692, 5.917, 10.122], [1.925, 1.265, 3.701], [3.941, 7.437, 8.018], [1.629, 7.552, 7.218]], "Si": [[5.831, 2.499, 5.845], [5.713, 9.118, 4.358], [3.596, 4.298, 10.358], [9.54, 4.946, 5.406], [1.374, 4.246, 6.803], [9.662, 3.673, 8.663], [3.663, 10.45, 0.02], [2.046, 0.001, 8.32], [4.759, 7.095, 2.616]], "Y": [[2.129, 6.336, 3.944], [10.035, 6.175, 10.357], [2.886, 10.036, 2.979], [4.491, 5.215, 7.041], [5.461, 7.183, 9.628], [6.961, 0.134, 0.432]]}}, "structure_relaxed_by_dft": {"cubic_cell_side_angstrom": 10.679, "positions_angstrom": {"Al": [[4.711, 2.144, 1.799], [1.199, 3.978, 1.719], [9.598, 9.835, 1.713], [3.133, 8.134, 6.308], [7.444, 9.813, 6.548], [5.136, 4.276, 3.648], [4.602, 10.635, 6.607], [9.831, 6.143, 2.781], [8.72, 1.995, 5.228], [9.682, 2.373, 0.689], [5.909, 3.41, 9.797], [7.402, 7.7, 1.302], [2.452, 6.643, 8.643], [8.324, 8.778, 8.992], [1.143, 8.638, 10.537], [7.963, 6.391, 7.454], [0.105, 1.374, 3.43], [7.503, 2.494, 2.877], [0.281, 8.439, 7.635], [2.612, 2.777, 4.238], [7.419, 4.694, 1.324], [10.369, 0.535, 6.597], [0.294, 8.924, 4.51], [7.334, 1.318, 8.248]], "O": [[9.744, 7.806, 8.679], [6.153, 10.679, 7.397], [10.639, 10.155, 3.179], [10.611, 7.4, 3.715], [3.028, 10.034, 7.187], [10.353, 8.554, 0.757], [8.051, 10.452, 9.127], [2.192, 3.883, 0.282], [9.401, 4.842, 3.788], [2.442, 3.397, 5.9], [6.413, 1.761, 9.772], [0.324, 5.541, 1.622], [9.03, 5.217, 8.479], [8.404, 6.249, 1.625], [9.267, 0.645, 0.813], [6.45, 2.641, 7.292], [0.317, 2.441, 1.885], [5.015, 9.612, 10.399], [7.552, 7.834, 10.23], [5.714, 7.151, 1.284], [8.335, 3.222, 1.389], [10.53, 1.536, 5.225], [8.967, 1.708, 3.458], [3.486, 6.52, 5.531], [2.036, 8.761, 4.769], [6.646, 4.176, 2.831], [4.185, 2.822, 3.326], [8.746, 2.36, 8.647], [0.307, 3.511, 7.755], [1.103, 9.474, 8.935], [7.94, 9.222, 1.892], [8.546, 0.634, 6.581], [3.777, 0.799, 1.251], [4.373, 3.779, 8.94], [2.446, 9.489, 0.632], [4.553, 1.471, 5.759], [2.309, 5.091, 7.818], [1.315, 7.013, 9.923], [4.682, 9.087, 5.677], [6.749, 4.845, 10.414], [7.629, 8.283, 7.439], [6.332, 1.551, 1.965], [0.921, 0.954, 7.711], [3.025, 0.587, 9.443], [10.132, 3.76, 10.238], [8.742, 6.233, 5.936], [5.314, 4.028, 5.373], [6.315, 6.007, 7.892], [1.896, 4.146, 3.33], [7.142, 9.551, 4.882], [6.954, 2.152, 4.702], [3.3, 7.796, 2.567], [0.477, 5.138, 5.738], [4.97, 10.016, 3.267], [5.794, 7.571, 3.755], [8.92, 3.567, 5.988], [4.714, 3.479, 0.621], [4.262, 5.578, 2.966], [10.457, 9.427, 6.214], [3.687, 5.906, 10.078], [1.926, 1.258, 3.691], [3.924, 7.45, 7.996], [1.62, 7.519, 7.194]], "Si": [[5.816, 2.502, 5.83], [5.706, 9.094, 4.346], [3.588, 4.287, 10.329], [9.513, 4.929, 5.389], [1.374, 4.229, 6.792], [9.636, 3.664, 8.644], [3.656, 10.433, 0.021], [2.038, 0.015, 8.307], [4.737, 7.079, 2.599]], "Y": [[2.113, 6.316, 3.933], [10.014, 6.162, 10.339], [2.873, 10.01, 2.974], [4.486, 5.202, 7.026], [5.445, 7.192, 9.595], [6.95, 0.125, 0.429]]}}, "run_times": ["melt and quench on the learned potential PET-MAD-S 1.6 (with VASP's single points, to correct its pressure), 6 runs (102 atoms): 3,258 to 3,677 s each on 4 vCPUs (Intel Xeon).", "r²SCAN+rVV10 relaxation in VASP, 6 runs (102 atoms): 226 to 621 s each on 16 vCPUs (AMD EPYC, Intel Xeon).", "r²SCAN response to a field in VASP, 4 runs (102 atoms): 837 to 2,421 s each on 16 vCPUs (AMD EPYC).", "r²SCAN+rVV10 force constants in VASP, 4 runs (102 atoms): 385 to 731 s each on 16 vCPUs (AMD EPYC, Intel Xeon).", "r²SCAN+rVV10 elastic constants in VASP, 6 runs (102 atoms): 620 to 1,305 s each on 16 vCPUs (AMD EPYC, Intel Xeon).", "HSE06 levels in VASP, 4 runs (102 atoms): 115 to 212 s each on 16 vCPUs (AMD EPYC, Intel Xeon).", "r²SCAN optical spectrum in VASP, 4 runs (102 atoms): 617 to 811 s each on 16 vCPUs (AMD EPYC)."]}